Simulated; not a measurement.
{"formula": "SbP5O15", "space_group": "P2_1/m", "property": "relaxed structure and formation energy", "method": {"name": "r²SCAN+rVV10", "program": "dft", "known_error": "On layered crystals in our tests, it missed measured formation enthalpies by 0.08 eV per atom and volumes by 1.9% on average. Its competing phases and elements may have used any of our builds. Put on one zero, their energies agreed within 0.13 meV per atom in nine of ten, but about one magnetic run in fifty ended in another state."}, "notes": ["The values with spin–orbit coupling rest on a further run, with no atom moved. All the others leave it out.", "The hull is built from a list of measured and predicted phases of these elements, in the same method. Most of those were relaxed by a learned potential and then loosely by DFT, which in a few left the potential's cell as it was.", "A label such as P1 counts that element's sites, in the structure's order.", "The formation energy is relative to rhombohedral Sb, black P (measured enthalpies usually start from red P or else from white P, which lies higher) and O₂ molecules.", "The gap in r²SCAN+rVV10 is typically 20 to 30% too narrow, by our tests."], "caution": "Some of these results are doubtful; see the notes after them.", "structure": {"cell": {"a": 5.253, "b": 13.673, "c": 7.707, "beta": 102.21}, "sites": [["Sb", "2a", 0, 0, 0], ["P", "2e", -0.1876, 0.25, 0.5719], ["P", "4f", 0.1755, 0.582, 0.6611], ["P", "4f", 0.4906, 0.6416, 1.0107], ["O", "2e", -0.0494, 0.25, 0.7579], ["O", "2e", 0.4975, 0.25, 0.9217], ["O", "2e", 0.5297, 0.25, 0.5059], ["O", "4f", -0.0407, 0.5634, 0.7729], ["O", "4f", -0.0543, 0.1614, 0.4703], ["O", "4f", 0.2368, 0.101, -0.0608], ["O", "4f", 0.2974, 0.4962, 0.6049], ["O", "4f", 0.3038, 0.5848, 0.0991], ["O", "4f", 0.3925, 0.6461, 0.8085]], "relaxed_in": "r²SCAN+rVV10", "before_relaxation": {"source": "a calculated one from the Materials Project", "space_group": "P2_1/m", "cell": {"a": 5.222, "b": 14.019, "c": 8.654, "beta": 100.92}, "sites": [["Sb", "2a", 0, 0, 0], ["P", "2e", 0.0395, 0.25, 0.5193], ["P", "4f", 0.1315, 0.5836, 0.6647], ["P", "4f", 0.4816, 0.6436, 0.9705], ["O", "2e", 0.2688, 0.25, 0.6467], ["O", "2e", 0.5405, 0.25, 0.9708], ["O", "2e", 0.7596, 0.25, 0.5279], ["O", "4f", 0.0106, 0.5141, 0.7784], ["O", "4f", 0.0805, 0.1612, 0.3854], ["O", "4f", 0.2268, 0.1201, 0.0027], ["O", "4f", 0.2651, 0.5333, 0.5556], ["O", "4f", 0.3292, 0.5804, 0.0671], ["O", "4f", 0.3573, 0.6444, 0.7949]]}}, "values": {"formation_energy_eV_per_atom": -2.009, "energy_above_hull_meV_per_atom": 96, "cohesive_energy_eV_per_atom": 5.02, "band_gap_eV": 1.61, "gap_is_direct": false, "least_direct_gap_eV": 1.66, "density_g_per_cm3": 3.17, "volume_Å3_per_atom": 12.88, "magnetic_order": "none", "formation_energy_with_spin_orbit_eV_per_atom": -2.007, "band_gap_with_spin_orbit_eV": 1.62, "least_direct_gap_with_spin_orbit_eV": 1.67, "dimensions_of_bonding": 2, "is_polar": false, "nearest_neighbours_Å": {"P–O": 1.45, "Sb–O": 1.92}, "neighbours": {"Sb": "6 O (2 at 1.92, 2 at 1.98 and 2 at 1.99 Å) [SbO₆ octahedron, angles 87 to 93°]", "P1": "4 O (2 at 1.46 and 2 at 1.67 Å, the nearest two 127° apart)", "P2": "4 O at 1.45 to 1.68 Å", "P3": "4 O at 1.51 to 1.57 Å", "O1, O3 and O7": "1 P at 1.45 to 1.46 Å", "O2, O5 and O9": "2 P at 1.53 to 1.68 Å (132 to 142° apart)", "O4, O6 and O8": "1 P at 1.51 to 1.58 Å and 1 Sb at 1.92 to 1.99 Å (P–O–Sb 128 to 144°)"}, "lowest_mixture_of_other_formulas": [{"formula": "P2O5", "space_group": "Pnma", "share_of_atoms": 0.667, "formation_energy_eV_per_atom": -2.163, "structure_is_from": "the Materials Project"}, {"formula": "SbO(PO4)", "space_group": "C2/c", "share_of_atoms": 0.333, "formation_energy_eV_per_atom": -1.989, "structure_is_from": "the Materials Project"}], "energy_above_that_mixture_meV_per_atom": 96}, "notes_on_the_results": {"notes": ["DFT reaches this structure both by itself and after a learned potential has taken the relaxation's first steps. No distortion of lower symmetry was looked for, except any that an order of spins or orbitals brings, so the crystal may be unstable against one.", "The crystal's relaxation moved far from the starting structure.", "Through its 6 O, Sb shares corners with 6 P. Through its 4 O, P1 shares corners with 2 P (P–O–P 132°). Through its 4 O, P2 shares corners with 1 Sb and 2 P (P–O–P 132 to 135°). Through its 4 O, P3 shares corners with 2 Sb and 2 P (P–O–P 135 to 142°).", "The strongest bonds, judged by their lengths, form layers, and the shortest contact between those is O–O at 2.73 Å.", "No moments survive from a start with parallel spins.", "The band gap is indirect, from the zone-boundary point k = (0.5, 0, 0) to Γ. The least direct gap lies at Γ. Here k is in the reciprocal axes of the conventional cell."]}, "run_times": {"relaxation_and_ground_state": ["The learned potential PET-MAD, first guess at the structure, which DFT may not use (42 atoms): 25 s on 4 vCPUs (AMD EPYC).", "r²SCAN+rVV10 single point, 2 runs (42 atoms, 16 k-points, spin-polarised): 12 to 13 s each on 16 vCPUs (AMD EPYC).", "r²SCAN+rVV10 single point (42 atoms, 12 k-points): 17 s on 4 vCPUs (AMD EPYC).", "r²SCAN+rVV10 relaxation, 5 runs (42 atoms): from 12 s (24 k-points, 3 steps) to 34 s (40 k-points, 11 steps) on 16 vCPUs (AMD EPYC), summing to 1.9 min.", "r²SCAN+rVV10 single point with band energies, 2 runs (42 atoms, 24 k-points): 22 s (bands at 42 k-points) and 24 s (bands at 56 k-points) on 16 vCPUs (AMD EPYC).", "r²SCAN+rVV10+SOC single point with band energies (42 atoms, 12 k-points, bands at 14 k-points): 26 s on 16 vCPUs (AMD EPYC).", "Together these used 59 vCPU-minutes."]}}